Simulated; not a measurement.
{"formula": "ScZr2Pt", "space_group": "Immm", "property": "orbital make-up of the electronic states", "method": {"name": "r²SCAN, with Löwdin's projections of the states", "program": "our DFT code", "known_error": "In our tests on 61 crystals, our DFT code and VASP agreed within 0.05 eV on a centre and 1 point on a share nine times in ten, but another choice of orbitals often changes a share by 10 to 60% of itself, and typically moves a centre by 0.1 eV, or by 0.3 for an early metal's d and 0.7 for a metal's p."}, "notes": ["Our DFT code projects the states on free atoms' orbitals, made orthogonal by Löwdin's method, and our own script averages over energy, so counts and shares are approximate.", "A shell's centre is the mean energy of the middle 80% of its filled states, over all its element's atoms, and its marks are the means around their 10% and 90% points. Its count includes its share of the bonds, so a formally empty shell has one too.", "Energies are from the Fermi level, and states are counted down to −12 eV, or −17 for Sc 3d and Zr 4d. A shell may have gaps between its marks, so its centre is a mean and needn't be a level. Weight in a distant band can pull a mark far out, and the centre too.", "Densities of states are of both spins, and are converged to about 5%, except beside narrow peaks and in dips. Those at the Fermi level are averaged over about 0.1 eV, so beside a steep edge they take in its tail.", "The rest of the states lies in shells that aren't named, such as most elements' outer s, or in no orbital, as between the atoms. Most metals' empty p shells aren't projected on, so their neighbours' counts and shares take in part of that weight.", "The d shell of Sc is wide enough to take in part of the neighbours' states, so its weight in the filled states and at the Fermi level can be too high.", "These states are calculated without spin–orbit coupling, which would split Pt 5d."], "caution": "The crystal's structure or ground state is in some doubt; see the notes after the results.", "structure": {"cell": {"a": 3.508, "b": 4.69, "c": 9.873}, "sites": [["Sc", "2a", 0, 0, 0], ["Zr", "4j", 0.5, 0, 0.2713], ["Pt", "2c", 0.5, 0.5, 0]], "relaxed_in": "r²SCAN", "starting_structure": "a calculated one from the Alexandria database"}, "values": {"filled_shells": {"Sc 3d": {"electrons_per_atom": 1.7, "centre_eV": -1.86, "lower_mark_eV": -4.3, "upper_mark_eV": -0.3}, "Zr 4d": {"electrons_per_atom": 3.2, "centre_eV": -1.69, "lower_mark_eV": -4.3, "upper_mark_eV": -0.3}, "Pt 5d": {"electrons_per_atom": 8.9, "centre_eV": -3.93, "lower_mark_eV": -4.5, "upper_mark_eV": -2.7}}, "states_at_the_fermi_level_per_eV_per_atom": 0.62, "mean_states_per_eV_per_atom_in_ranges_from_the_fermi_level": {"−1.5 to 0 eV": 0.86, "−0.3 to 0 eV": 0.75, "0 to 0.3 eV": 0.84, "0 to 1.5 eV": 1.09}, "shares_at_the_fermi_level_percent": {"Zr 4d": 58, "Sc 3d": 18, "Pt 5d": 6, "the rest": 18}, "states_at_the_fermi_level_per_eV_per_atom_of_its_element": {"Sc 3d": 0.44, "Zr 4d": 0.73, "Pt 5d": 0.16}}, "ground_state": {"method": "r²SCAN", "program": "our DFT code", "energy_above_hull_meV_per_atom": 127, "magnetic_order": "antiferromagnetic", "kind_of_order_is_decided_in_this_method": false}, "notes_on_the_results": {"notes": ["Within 1.5 eV of the Fermi level the density of states, per eV and atom and averaged over about 0.1 eV, is highest (1.62) at +1.25 eV. Within 1.5 eV of the Fermi level it is lowest (0.62) at −0.05 eV.", "The remaining notes are on the crystal's structure and ground state.", "The magnetic order is undecided, since the lowest states are too close to rank with confidence. DFT often gives a metal weak moments that the real one lacks, so this one's may not be real."]}, "run_times": {"this_property": ["Our DFT code, r²SCAN single point with density of states (8 atoms, 320 k-points, 1,862-point k-mesh for the density of states, spin-polarised): 63 s on 16 vCPUs (AMD EPYC)."]}}